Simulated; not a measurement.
{"formula": "Ca2YWO6", "space_group": "P2_1/c", "property": "refractive index and optical absorption", "method": {"name": "r²SCAN+U by independent particles, moved to HSE06's gap, without excitons, local fields, phonons or spin–orbit coupling", "program": "dft", "known_error": "We have no test on magnets, and in our tests on 54 other crystals with direct gaps over 1.2 eV, it missed the refractive index measured below the gap by 3% on average."}, "notes": ["In a magnet one shift for all transitions is crude, and those within an ion's own shell, which colour many such crystals, are missing. If p, d or f levels of W form a band edge, spin–orbit coupling mixes them, which can brighten a weak or forbidden transition, though not one that parity forbids.", "Spin–orbit coupling, which is left out, may change the gap and this spectrum.", "The onsets share the error of HSE06's gap. In our one test on a magnet of a 4d or 5d metal HSE06's gap was about 2 eV wider than the measured one, and in 44 magnetic insulators of 3d metals it missed by 0.7 eV on average.", "Coordinates of k are in the reciprocal axes of the conventional cell.", "The remaining notes are on the crystal's structure and ground state.", "The gap in r²SCAN+U may be too narrow, but a U on Mo or W can also open a gap in a crystal that is really a metal.", "The magnetic orders were compared without spin–orbit coupling, which is strong on W, and can change which is lowest.", "r²SCAN+U can choose the wrong magnetic order, or give one to a crystal that really has none.", "A U can give moments to a compound with one d electron that really has none, as it does the metal SrVO₃, and VO₂, whose ions really pair."], "caution": "Some of these results are doubtful; see the notes after them.", "values": {"refractive_index_at_long_wavelengths": 2.12, "electronic_permittivity": 4.51, "refractive_index_at_589_nm": 1.93, "refractive_index_at_589_nm_by_polarisation": {"nearly perpendicular to the ab plane": 1.8, "along b": 1.97, "at 8° from a": 2.02}, "birefringence_at_long_wavelengths": 0.048, "birefringence_at_589_nm": 0.22, "abbe_number": null, "onset_of_direct_absorption_at_1_per_μm_eV": 1.7, "onset_above_band_gap_eV": 0.6, "onset_of_direct_absorption_at_10_per_μm_eV": 1.88, "direct_absorption_at_589_nm_per_μm": 1.3, "efficiency_of_an_ideal_solar_cell_0.5_μm_thick_by_direct_absorption_percent": 9.0}, "structure": {"cell": {"a": 5.567, "b": 5.792, "c": 9.861, "beta": 125.2}, "sites": [["Ca", "4e", 0.2396, 0.056, 0.7505], ["Y", "2a", 0, 0, 0], ["W", "2d", 0.5, 0, 0.5], ["O", "4e", 0.1644, 0.1759, 0.4495], ["O", "4e", 0.2572, 0.7092, 0.4363], ["O", "4e", 0.3773, 0.0488, 0.2654]], "relaxed_in": "r²SCAN+U (U = 3 eV on W)", "starting_structure": "a calculated one from the Alexandria database"}, "ground_state": {"method": "r²SCAN+U", "program": "dft", "energy_above_hull_meV_per_atom": 61, "magnetic_order": "ferromagnetic", "kind_of_order_is_decided_in_this_method": false}, "notes_on_the_results": {"notes": ["Every transition is moved down by 0.06 eV, which makes the least direct gap 1.36 eV, as in HSE06. The band gap in HSE06 is 1.10 eV, and without phonons nothing is absorbed between the two.", "The transition across r²SCAN+U's least direct gap, at a point near k = (0.03, 0, 0.38), is forbidden or nearly so: its Kane energy 2|p|²/m is under 0.01 eV. The first transition at that point whose mean Kane energy is 1 eV or more lies 2.82 eV higher.", "Direct absorption that is under 1 per μm, but can still matter in a thick piece, begins at the least direct gap of 1.36 eV.", "The polarisations' onsets lie close together: their spread, from where one reaches 1 per μm to where all do, is 0.05 eV.", "Up to 8 eV, the mean ε₂, smoothed by 0.1 eV, has peaks of 1.5 at 1.9 eV and 4.3 at 5.4 eV.", "Light of 589 nm lies above the direct gap, so the index there is the real part of a complex one, which we haven't tested and which can change fast with the wavelength. The mean index doesn't rise from 656 nm to 486, where it is 2.26 and 2.14, so it has no Abbe number.", "Sunlight (AM1.5G) offers 44.2 mA/cm² above the band gap of 1.10 eV, of which a film 500 nm thick on a mirror, with no reflection at its front, absorbs 12.5 by direct transitions. With only the radiative loss of a perfect absorber with that gap, a film's efficiency would be 9.0%.", "HSE06 can hold up moments and open a false gap in a compound of a 4d or 5d metal that is really a metal, as many ruthenates and molybdates are.", "The remaining notes are on the crystal's structure and ground state.", "The lowest calculated mixture of competing phases rests on the fitted energy of W, with which that metal's compounds are usually off by 0.1 eV for each of its atoms, and seldom by over 0.3. Alloys and other metal-rich compounds of W are left out in r²SCAN+U, and one of them might lower the mixture.", "The magnetic order is undecided, since the lowest states are too close to rank with confidence.", "The gap depends on the order: in r²SCAN+U and on the same k-points, another state, with opposed spins and no net moment, has a gap that is 0.35 eV wider."]}, "run_times": {"this_property": ["HSE06 single point with band energies, 2 runs (20 atoms, 36 k-points, bands at 7 k-points, spin-polarised): 75 to 78 s each on 16 vCPUs (AMD EPYC).", "PBEsol+U single point, 2 runs (20 atoms, 12 k-points, spin-polarised): 8 to 10 s each on 4 vCPUs (AMD EPYC).", "PBEsol+U search for the lowest filling of the orbitals (20 atoms, 12 k-points, spin-polarised, light settings): 2.0 min on 4 vCPUs (AMD EPYC).", "r²SCAN+U single point with independent-particle optics (20 atoms, 160 k-points, 180 bands, k·p interpolation between the k-points, spin-polarised): 83 s on 16 vCPUs (AMD EPYC).", "r²SCAN+U single point with independent-particle optics (20 atoms, 160 k-points, 1 k-point for the optics, 66 empty bands, spin-polarised): 69 s on 16 vCPUs (AMD EPYC).", "Together these used 91 vCPU-minutes."]}}